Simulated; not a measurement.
{"reaction": "CuCp(PEt3) → CuCp + PEt3", "what": "Loss of PEt3 from (cyclopentadienyl)(triethylphosphine)copper as a neutral molecule, in the gas", "ligands": {"Cp": "cyclopentadienyl", "PEt3": "triethylphosphine"}, "about": "Each species is calculated as one uncharged molecule in vacuum, in its lowest form found, whatever its form in a real solid, liquid or vapour. Molecules are chosen to fill series, and some have never been made.", "series": ["Loss of L from CuCpL as a neutral molecule, in the gas", "Loss of PEt3 from Cu(PEt3)Z as a neutral molecule, in the gas"], "method": {"program": "The DFT code, in Gaussian basis sets, with all electrons and scalar relativity (X2C).", "structures": "Shapes, conformers and spins were searched with the learned potential OrbMol-v2. The lowest few of each spin were then relaxed in PBE0-D3(BJ), which also gave the harmonic vibrations. That used x2c-TZVPPall on C and H, and the energies' basis on other atoms.", "energies": "Single points on those structures, each with a search for lower electronic states, in x2c-TZVPPall (quadruple zeta from K on) with added diffuse functions, and with no counterpoise correction. Open shells are unrestricted, and so is a singlet where that lowers it. Each species has the spin that is lowest in ωB97M-V, which is the main method. ωB97M(2) is a double hybrid. Its second-order term can fail badly for a partly filled d shell, above all in the first row.", "CCSD(T)": "On restricted Hartree–Fock orbitals, in x2c-TZVPPall, plus MP2's change on going to x2c-QZVPPall with added diffuse functions. Hf to Hg instead have cc-pwCVTZ-PP and cc-pwCVQZ-PP, with core potentials. The valence is correlated, with any shells just under it, and the rest is frozen. It isn't extrapolated to a complete basis.", "thermal_terms": "An ideal gas at 1 bar, of rigid rotors with PBE0-D3(BJ)'s unscaled harmonic vibrations. The entropy of modes under about 100 cm⁻¹ is damped by Grimme's formula. Only one conformer counts, so entropies and free energies of floppy molecules are rough. All the methods share these terms, and the spin–orbit shift.", "charges_and_bond_orders": "Intrinsic charges and spin populations come from the DFT code's own form of intrinsic atomic orbitals, and bond orders are Wiberg–Mayer indices in similar orbitals.", "spin_orbit_coupling": "Only degenerate radicals' first-order lowering is counted, from their PBE0 orbitals, or for a free atom from the DFT code's built-in PBE atom."}, "check_against_measurements": "On 25 measured binding enthalpies of neutral ligands (mostly CO on transition metals, and amines and ethers on group 13), ωB97M-V is off by a mean of 13 kJ/mol (12%), and misses the marks that were set beforehand. Its changes between like molecules are 52% off, and 23 of the 27 clear ones have the right sign. The other methods' mean errors are PBE0-D3(BJ) 14% (a miss), r²SCAN-D4 17% (a miss), ωB97M(2) 27% (a miss), CCSD(T) 9.9% on 18. CCSD(T)'s leaves out 2 cases with a free Cu atom or opposed spins, withheld by a rule made after this check showed that such values can be far off.", "check_of_the_search": "Of 139 random reactions that were searched again, with 2.5 times the effort and other random starts, 0 of 263 species and 2 of 32 saddles came out over 4 kJ/mol lower. The largest fall in a barrier was 41 kJ/mol (13%). The reaction enthalpies moved by a mean of 0.1 kJ/mol (0.04%). That leaves out 1 whose repeat hadn't ended.", "doubts": ["Some of these results are doubtful; see the notes after them."], "products_less_reactants": {"enthalpy_at_298_K_kJ_per_mol": {"ωB97M-V": 216.7, "PBE0-D3(BJ)": 233.5, "r²SCAN-D4": 265.6, "ωB97M(2)": 254.0, "CCSD(T)": 244.9}, "agreement": "The 5 values agree on its sign. They span 49 kJ/mol, or 23% of ωB97M-V's.", "its_parts_kJ_per_mol": {"ωB97M-V electronic energy": 224.6, "spin–orbit shift": 0.0, "PBE0-D3(BJ) zero-point energy": -6.7, "heating to 298 K": -1.2}, "PBE0-D3(BJ)_entropy_at_298_K_J_per_mol_K": 152, "ωB97M-V_Gibbs_energy_at_1_bar_kJ_per_mol": {"298 K": 171, "500 K": 138, "700 K": 104}, "D3(BJ)_dispersion's_part_of_PBE0's_value_kJ_per_mol": 23.4}, "the_broken_bond_in_PBE0-D3(BJ)": {"ligand": "PEt3", "distances_Å": {"Cu–P": 2.114}, "bond_order": 0.62, "relaxed_force_constant_N_per_m": 189, "ligand's_intrinsic_charge_e": 0.19, "ligand's_Bader_charge_e": 0.22, "electronic_energy_to_part_the_unrelaxed_fragments_kJ_per_mol": 247, "their_relaxation_afterwards_kJ_per_mol": {"the rest": -2, "the ligand": -4}}, "ceilings_on_the_rate": {"method": "A rough ceiling, as no path was searched: the equilibrium constant, times the rate at which the two products would rejoin if every collision of hard spheres 5 Å across did so, and at most kT/h. A barrier to rejoining, a change of spin or the need to line up makes the real rate lower, perhaps by powers of ten. It's the forward rate alone, in the high-pressure limit, so a small molecule at a reactor's pressure can be far slower, and a surface far faster. The rates aren't checked against measurements, and an error of 10 kJ/mol changes one 8-fold at 300 °C. The methods share their entropies, whose error can be tenfold too, and isn't in the spread.", "200 °C": {"log10_of_the_rate_per_s": {"ωB97M-V": -6.0, "PBE0-D3(BJ)": -7.9, "r²SCAN-D4": -11.4, "ωB97M(2)": -10.1, "CCSD(T)": -9.1}, "spread_across_methods_in_powers_of_ten": 5.4, "in_ωB97M-V": {"set_by": "the products' parting", "ΔH_kJ_per_mol": 214, "log10_of_the_prefactor_of_exp(−ΔH/RT)_per_s": 17.7}}, "300 °C": {"log10_of_the_rate_per_s": {"ωB97M-V": -1.8, "PBE0-D3(BJ)": -3.3, "r²SCAN-D4": -6.2, "ωB97M(2)": -5.2, "CCSD(T)": -4.3}, "spread_across_methods_in_powers_of_ten": 4.5, "in_ωB97M-V": {"set_by": "the products' parting", "ΔH_kJ_per_mol": 213, "log10_of_the_prefactor_of_exp(−ΔH/RT)_per_s": 17.6}}, "400 °C": {"log10_of_the_rate_per_s": {"ωB97M-V": 1.2, "PBE0-D3(BJ)": -0.1, "r²SCAN-D4": -2.6, "ωB97M(2)": -1.7, "CCSD(T)": -1.0}, "spread_across_methods_in_powers_of_ten": 3.8, "in_ωB97M-V": {"set_by": "the products' parting", "ΔH_kJ_per_mol": 211, "log10_of_the_prefactor_of_exp(−ΔH/RT)_per_s": 17.6}}}, "species": [{"species": "CuCp(PEt3)", "name": "(cyclopentadienyl)(triethylphosphine)copper", "formula": "C11H20CuP", "spin": "singlet", "starts_relaxed": {"by the learned potential": 56, "by DFT, until clearly higher": 2}, "in_PBE0-D3(BJ)": {"bonds_to_the_centre": [{"ligand": "Cp", "count": 1, "binds": "by 5 of its 5 possible donor atoms", "distances_Å": {"Cu–C": [2.196, 2.196, 2.196, 2.197, 2.197]}, "sum_of_those_bonds'_orders": 0.5, "ligand's_intrinsic_charge_e": -0.87}, {"ligand": "PEt3", "count": 1, "distances_Å": {"Cu–P": 2.114}, "bond_order": 0.62, "relaxed_force_constant_N_per_m": 189, "ligand's_intrinsic_charge_e": 0.19}], "angles_degrees": {"Cp–Cu–P": [180]}, "centre's_charge_e": {"intrinsic": 0.68, "Bader": 0.34}, "dipole_moment_D": 5.0, "highest_filled_level_eV": -5.37, "orbital_gap_eV": 5.06, "zero_point_energy_kJ_per_mol": 745.1, "entropy_at_298_K_J_per_mol_K": 561, "strongest_harmonic_infrared_bands_[cm⁻¹,km/mol]": [[773, 53], [782, 207], [1493, 38], [3048, 132], [3127, 116]], "atoms_Å": "Cu 0.000 0.000 0.000; C 1.226 -0.981 1.537; C 1.085 0.390 1.870; C -0.293 0.651 2.077; C -1.004 -0.558 1.872; C -0.065 -1.567 1.538; H 2.155 -1.494 1.341; H 1.889 1.103 1.973; H -0.722 1.599 2.365; H -2.070 -0.693 1.975; H -0.291 -2.604 1.345; C -1.954 2.633 -1.636; C -1.731 1.403 -2.500; P -0.213 0.477 -2.049; C 1.115 1.520 -2.765; C 2.509 0.984 -2.478; C -0.262 -0.949 -3.200; C -1.273 -2.008 -2.791; H -1.987 2.360 -0.580; H -1.156 3.366 -1.762; H -2.894 3.123 -1.893; H -2.563 0.705 -2.380; H -1.678 1.664 -3.562; H 0.940 1.621 -3.841; H 0.998 2.513 -2.324; H 2.669 0.007 -2.938; H 2.664 0.873 -1.403; H 3.273 1.660 -2.867; H -0.459 -0.577 -4.211; H 0.744 -1.376 -3.204; H -1.075 -2.356 -1.776; H -2.294 -1.621 -2.814; H -1.231 -2.866 -3.463"}}, {"species": "CuCp", "name": "(cyclopentadienyl)copper", "formula": "C5H5Cu", "spin": "singlet", "spins_tried": ["singlet", "triplet"], "starts_relaxed": {"by the learned potential": 30, "by DFT, until clearly higher": 2}, "in_PBE0-D3(BJ)": {"bonds_to_the_centre": [{"ligand": "Cp", "count": 1, "binds": "by 5 of its 5 possible donor atoms", "distances_Å": {"Cu–C": [2.158, 2.158, 2.158, 2.159, 2.159]}, "sum_of_those_bonds'_orders": 0.66, "ligand's_intrinsic_charge_e": -0.9}], "centre's_charge_e": {"intrinsic": 0.89, "Bader": 0.54}, "dipole_moment_D": 2.35, "highest_filled_level_eV": -5.68, "orbital_gap_eV": 3.53, "zero_point_energy_kJ_per_mol": 216.4, "entropy_at_298_K_J_per_mol_K": 303, "strongest_harmonic_infrared_bands_[cm⁻¹,km/mol]": [[305, 9], [762, 11], [784, 159], [1019, 61], [3254, 8]], "atoms_Å": "Cu 0.000 0.000 0.000; C 1.941 -0.126 0.936; C 1.049 -1.031 1.579; C 0.610 -1.978 0.611; C 1.230 -1.658 -0.630; C 2.053 -0.514 -0.429; H 2.477 0.681 1.412; H 0.791 -1.030 2.627; H -0.038 -2.820 0.797; H 1.134 -2.216 -1.549; H 2.689 -0.052 -1.169"}}, {"species": "PEt3", "name": "triethylphosphine", "formula": "C6H15P", "smiles": "CCP(CC)CC", "spin": "singlet"}], "notes_on_the_results": {"doubts": ["ωB97M-V's reaction energy is 28 kJ/mol below CCSD(T)'s 253 (both electronic), so the main value is unsure."]}, "run_times": ["search over shapes, conformers and spins, with the learned potential OrbMol-v2, 3 runs (11 to 33 atoms): 41 to 321 s each on 4 vCPUs (AMD EPYC).", "PBE0-D3(BJ) relaxations and vibrations, in the DFT code (33 atoms): 347 s on 16 vCPUs (AMD EPYC).", "single points in four functionals, with PBE0's charges and bond orders, in the DFT code (33 atoms): 209 s on 16 vCPUs (AMD EPYC).", "PBE0-D3(BJ) relaxations and vibrations, in the DFT code (11 atoms): 204 s on 4 vCPUs (AMD EPYC).", "single points in four functionals, with PBE0's charges and bond orders, in the DFT code (11 atoms): 638 s on 4 vCPUs (AMD EPYC).", "PBE0-D3(BJ) relaxations and vibrations, in the DFT code (22 atoms): 71 s on 8 vCPUs (AMD EPYC).", "single points in four functionals, with PBE0's charges and bond orders, in the DFT code (22 atoms): 69 s on 8 vCPUs (AMD EPYC).", "CCSD(T) in a triple-zeta basis, and MP2 in a quadruple-zeta one, in the DFT code (33 atoms): 64 s on one H200.", "CCSD(T) in a triple-zeta basis, and MP2 in a quadruple-zeta one, in the DFT code, 2 runs (11 to 22 atoms): 72 to 247 s each on 16 vCPUs (AMD EPYC).", "PBE0-D3(BJ) single points of the two unrelaxed fragments, in the DFT code (11 atoms): 25 s on 8 vCPUs (AMD EPYC)."]}